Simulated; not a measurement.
{"formula": "Cu2ZnGeSe4", "space_group": "I-4", "property": "the band gap in LAK, TASK, mTASK or HLE17, semilocal stand-ins for a hybrid", "method": {"name": "a meta-GGA made for gaps, starting from the crystal as relaxed in r²SCAN", "program": "VASP 6.6.1", "settings": {"functional": "LAK"}, "run_in": "LAK", "in_general": "Each meta-GGA is self-consistent on the ground state's structure and magnetic order, without spin–orbit coupling. Against measured gaps, our mean signed errors for s–p semiconductors and for insulators over 4.5 eV were: TASK +0.1 and −0.5 eV, mTASK +0.4 and +0.5, LAK −0.2 and −2.4, HLE17 −0.3 and −1.7, and r²SCAN −0.6 and −2.5. All were low for oxides with empty d shells, and TASK averaged −0.7 in oxides and fluorides. VASP gives the levels, and our own scripts find the band edges. Any check in GPAW calls Libxc through a wrapper of our own for LAK and HLE17, and makes some of its PAW files afresh."}, "values": {"band_gap_in_LAK_in_eV": 0.59, "excess_of_the_least_direct_gap_over_the_band_gap_in_LAK_in_eV": 0}, "structure": {"cell": {"a": 5.599, "c": 11.109}, "sites": [["Cu", "2a", 0, 0, 0], ["Cu", "2c", 0, 0.5, 0.25], ["Zn", "2b", 0, 0, 0.5], ["Ge", "2d", 0, 0.5, 0.75], ["Se", "8g", 0.2462, 0.2452, 0.1256]], "relaxed_in": "r²SCAN", "starting_structure": "a calculated one from the Open Quantum Materials Database"}, "notes_on_the_results": {"notes": ["Band gap in LAK, by VASP, on the structure that r²SCAN gave: 0.59 eV, direct, at Γ.", "Band gap in r²SCAN itself, by our DFT code in the ground state: 0.31 eV, direct, at Γ."]}, "run_times": {"this_calculation": ["VASP, LAK ground state and band-edge search (8 atoms, 128 k-points): 5.0 min on 16 vCPUs (AMD EPYC)."]}}